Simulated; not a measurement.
{"series": "Interstitial F at the dislocations of GaSb", "what_changes": "the dislocation", "about": "These values are gathered from the members' own records, and the series may have further members that aren't given here. A pair of members is compared in the methods that have both. The methods disagree on it if two put it in opposite orders, each by more than any stated margin, and it's otherwise too close to tell if one is within that margin. Signs are counted likewise. A percentage is null where the mean size is within the margin. Agreement between methods doesn't show that they're right.", "quantities": [{"quantity": "the binding energy at the best place found, with the Fermi level at mid-gap unless a note says otherwise, in eV (positive for attraction)", "methods_and_checks": ["Plane-wave PAW DFT, on periodic arrays of dislocations 1 to 4 nm apart. r²SCAN relaxed the structures, and the other methods are single points. This kind of calculation missed its small check against measurements. In Si, r²SCAN binds neutral O 44% and neutral B 90% more strongly than measured, and neutral Au 53% more weakly, though measurements average over sites. A weaker check of sites, mostly against images of nitride alloys, passed with 9 of 10: in eight cases in GaN, AlN and diamond (four from one experiment) r²SCAN puts the solute on the observed side of the core, as its size alone would, and in GaN it picks the dislocation that gathers more Al, but not the one that gathers more Mg. Binding energies in other hosts, and the charge levels, are unchecked."], "members": [{"member": "90° Shockley partial (Ga core; double period)", "note": "Its charge is +1 at the core and −1 in the perfect crystal. Its record lists doubts.", "r²SCAN": 1.22, "HSE06": 1.35, "dielectric-dependent r²SCAN hybrid": 1.29}, {"member": "90° Shockley partial (Sb core; double period)", "note": "Its charge is −1 at the core and −1 in the perfect crystal. In r²SCAN the clean cell would itself take up charge at that Fermi level, so the neutral line isn't the true reference there. Its record lists other doubts.", "r²SCAN": 0.83, "HSE06": 0.87, "dielectric-dependent r²SCAN hybrid": 0.86}, {"member": "30° Shockley partial (Ga core)", "note": "Its charge is +1 at the core and −1 in the perfect crystal. Its record lists doubts.", "r²SCAN": 1.28, "HSE06": 1.38, "dielectric-dependent r²SCAN hybrid": 1.34}, {"member": "30° Shockley partial (Sb core)", "note": "Its charge is −1 at the core and −1 in the perfect crystal. Its record lists doubts.", "r²SCAN": 0.81, "HSE06": 0.84, "dielectric-dependent r²SCAN hybrid": 0.83}], "agreement": {"margin": 0.03, "all methods": {"on_each_member's_sign": {"agree": 4, "disagree": 0}, "on_each_pair's_order": {"agree": 4, "disagree": 0, "too_close_to_tell": 2}}, "HSE06 against r²SCAN": {"on_each_member's_sign": {"agree": 4, "disagree": 0}, "on_each_pair's_order": {"agree": 4, "disagree": 0, "too_close_to_tell": 2}, "mean_difference": 0.075, "mean_absolute_difference_as_percent_of_the_mean_size": 7.2, "mean_absolute_difference_in_changes_between_members_as_percent_of_their_mean_size": 20.0}, "dielectric-dependent r²SCAN hybrid against r²SCAN": {"on_each_member's_sign": {"agree": 4, "disagree": 0}, "on_each_pair's_order": {"agree": 5, "disagree": 0, "too_close_to_tell": 1}, "mean_difference": 0.045, "mean_absolute_difference_as_percent_of_the_mean_size": 4.3, "mean_absolute_difference_in_changes_between_members_as_percent_of_their_mean_size": 10.0}}}]}